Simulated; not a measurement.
{"formula": "Zn3BeTe4", "space_group": "I-42m", "property": "point defect", "of": {"defect": "F on Te's site"}, "method": {"name": "HSE06 supercell at one k-point, with the atoms held where r²SCAN+rVV10 left them after a search in PBEsol, and corrected for its size", "program": "VASP 6.6.1, with our DFT code for the band gap and the permittivities, and pydefect 0.10.1 for the correction"}, "notes": ["Charges from +1 to −3 were calculated, in a supercell of 48 atoms whose images lie 11.2 Å apart. There, at one mean-value k-point, away from Γ, VASP relaxed 21 defect structures with PBEsol, and then, with r²SCAN+rVV10, the best at each charge that the defect held. A relaxation stops, often at its first step in the second functional, once it is predicted to gain under 4 meV more in the first or 8 meV in the second, and that gain is counted. One that runs out of steps may have up to 50 meV left. The size correction (after Kumagai and Oba) uses a static permittivity of 9.8 to 9.9 by axis.", "Only the nearest neighbours are listed, so longer bonds may be left out.", "The remaining notes are on the crystal's structure and ground state.", "The gap in r²SCAN+rVV10 is typically 20 to 30% too narrow, by our tests.", "With spin–orbit coupling a gap in r²SCAN+rVV10 is usually too narrow, so it needn't be nearer the real one than the gap without."], "caution": "Some of these results are doubtful; see the notes after them.", "structure": {"cell": {"a": 5.972, "c": 11.918}, "sites": [["Zn", "2a", 0, 0, 0], ["Zn", "4d", 0, 0.5, 0.25], ["Be", "2b", 0, 0, 0.5], ["Te", "8i", 0.2368, 0.2368, 0.3802]], "relaxed_in": "r²SCAN+rVV10", "starting_structure": "a calculated one from the Alexandria database"}, "values": {"host_band_gap_eV": 2.78, "stable_charges": [1, -1, -2, -3], "transition_levels": [{"charges": "+1/-1", "above_valence_band_eV": 1.42, "below_conduction_band_eV": 1.36}, {"charges": "-1/-2", "above_valence_band_eV": 2.24, "below_conduction_band_eV": 0.55}, {"charges": "-2/-3", "above_valence_band_eV": 2.66, "below_conduction_band_eV": 0.12}]}, "ground_state": {"method": "r²SCAN+rVV10", "program": "our DFT code", "energy_above_hull_meV_per_atom": 6, "magnetic_order": "none"}, "notes_on_the_results": {"notes": ["VASP then ran HSE06 on five of the defect's structures and on the perfect cell, with the atoms held. Those are the states that were stable in r²SCAN or might become so, and the hybrid hasn't tested any other charge. The valence-band top is the perfect cell's highest level, moved by r²SCAN's step from its k-point to the true top, and the gap of 2.8 eV is HSE06's by our DFT code. These values leave out spin–orbit coupling, which narrows the ground state's gap by 0.27 eV.", "As the Fermi level rises through the gap, the defect's charge goes from +1 to −1, then −2, then −3. (+1/−1) lies 1.42 eV above the valence-band top and 1.36 eV below the conduction-band bottom. It takes more than one electron at once (negative U), and there the charge 0 lies 0.46 eV higher. (−1/−2) lies 2.24 eV above the valence-band top and 0.55 eV below the conduction-band bottom. (−2/−3) lies 2.66 eV above the valence-band top and 0.12 eV below the conduction-band bottom.", "Counting from the valence-band top, the study from r²SCAN+rVV10's energies, in the same gap, has (+1/−1) at 1.26 eV; (−1/−2) at 1.99 eV; (−2/−3) at 2.55 eV.", "At a charge of +1, it has 1 Be at 1.46 Å, where Te had 1 Be at 2.46 Å and 3 Zn at 2.63 Å (of which 3 Zn are now 3.07 to 3.60 Å away), and lies 0.8 Å off the site. At a charge of −1, it has 1 Be at 1.47 Å and 1 Zn at 2.83 Å, where Te had 1 Be at 2.46 Å and 3 Zn at 2.63 Å (of which 2 Zn are now 2.91 to 3.01 Å away), and lies 1.1 Å off the site, and 2 Zn atoms have moved 0.8 to 0.9 Å towards the defect's site. At a charge of −2, with one unpaired electron and 63% of the atoms' spin on three Zn, it has 1 Be at 1.47 Å and 1 Zn at 2.12 Å, where Te had 1 Be at 2.46 Å and 3 Zn at 2.63 Å (of which 2 Zn are now 3.46 to 3.53 Å away), and lies 1.3 Å off the site, and one Zn atom has moved 2.3 Å towards the defect's site. At a charge of −3, it has 1 Be at 1.47 Å and 1 Zn at 2.13 Å, where Te had 1 Be at 2.46 Å and 3 Zn at 2.63 Å (of which 2 Zn are now 3.39 to 3.48 Å away), and lies 1.4 Å off the site, and one Zn atom has moved 2.3 Å towards the defect's site.", "That near the conduction-band bottom, and at so high a charge, (−2/−3) may not lie in the gap at all, given the error of the correction for the cell's size.", "HSE06 often makes so wide a gap too narrow, by a few tenths of an eV or, in the widest, by over 2 eV, so levels may lie further from one edge or both than is given, and one just inside the true gap may be missed."], "on_the_method": {"known_error": "Twenty donors' levels were 0.13 eV from measured ones on average, but the eight deeper than 0.1 eV were 0.3 off and the worst 1.2."}}, "run_times": {"this_property": ["Our DFT code, r²SCAN single point, 2 runs (8 atoms): 8 s (200 k-points) and 13 s (75 k-points) on 4 vCPUs.", "Our DFT code, r²SCAN single point with band energies, 2 runs (8 atoms, 75 k-points): 8 s (bands at 25 k-points) and 21 s (bands at 49 k-points) on 4 vCPUs.", "Our DFT code, HSE06 single point with band energies (8 atoms, 75 k-points, bands at 4 k-points): 79 s on 16 vCPUs (AMD EPYC).", "Our DFT code, r²SCAN single point with band energies (8 atoms, 5×5×5 k-mesh, bands at 4 k-points): 10 s on 4 vCPUs (AMD EPYC).", "Our DFT code, r²SCAN DFPT Γ-point phonons, permittivity and Born charges with their ground state (8 atoms, 75 k-points, 7×7×7 k-mesh for the density and further k-points of its own for the field's response): 51 s on 16 vCPUs (AMD EPYC).", "pydefect, finite-size charge corrections, 28 runs: 2 to 3 s each on 4 vCPUs, summing to 59 s.", "Its runs, timed or not, include those on the perfect crystal, and the semilocal search for the defect's structures."]}}